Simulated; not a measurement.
{"formula": "InAl2Sb3", "space_group": "Cc", "property": "infrared spectrum", "method": {"name": "r²SCAN+rVV10, from the harmonic vibrations at Γ and the Born charges, with the response to a field in r²SCAN", "program": "dft", "known_error": "In our tests of r²SCAN on 200 measured infrared and Raman lines of 41 crystals, half of the frequencies were within 1.6% and nine in ten within 7%, soft ones worst, but no intensity was compared with a measurement."}, "notes": ["By symmetry, the optical modes are 16A′ + 17A″, seen in both Raman and infrared spectra.", "Only a few kinds of bond are examined in naming a mode's motion, so it may also stretch others.", "The lines are at their harmonic, transverse frequencies. Stability away from Γ wasn't calculated. Intensities are areas, averaged over directions and for a mole of the formula as it's written. A relative one has the largest as 100. Brackets give the direction of the field that is absorbed. Only the main shares of the kinetic energy are given.", "The values leave out spin–orbit coupling.", "The remaining notes are on the crystal's structure and ground state.", "The gap in r²SCAN+rVV10 is typically 20 to 30% too narrow, by our tests.", "With spin–orbit coupling a gap in r²SCAN+rVV10 is usually too narrow, so it needn't be nearer the real one than the gap without."], "caution": "Some of these results are doubtful; see the notes after them.", "values": {"infrared_active_lines": 33, "strongest_line_cm-1": 311, "its_intensity_km_per_mol": 309, "total_intensity_km_per_mol": 1155, "highest_polar_longitudinal_frequency_cm-1": 325, "lines": [{"frequency_cm-1": 42, "symmetry": "A″ (∥ b)", "relative_intensity": 0, "raman_active": true, "kinetic_energy": "Sb 59%, In 35%"}, {"frequency_cm-1": 43, "symmetry": "A′ (⊥ b)", "relative_intensity": 0, "raman_active": true, "kinetic_energy": "Sb 62%, In 31%"}, {"frequency_cm-1": 54, "symmetry": "A″ (∥ b)", "relative_intensity": 0, "raman_active": true, "kinetic_energy": "Sb 60%, In 33%"}, {"frequency_cm-1": 59, "symmetry": "A′ (⊥ b)", "relative_intensity": 0, "raman_active": true, "kinetic_energy": "Sb 67%, In 23%"}, {"frequency_cm-1": 67, "symmetry": "A′ (⊥ b)", "relative_intensity": 0, "raman_active": true, "kinetic_energy": "Sb 68%, In 20%"}, {"frequency_cm-1": 72, "symmetry": "A″ (∥ b)", "relative_intensity": 0, "raman_active": true, "kinetic_energy": "Sb 72%"}, {"frequency_cm-1": 81, "symmetry": "A″ (∥ b)", "relative_intensity": 1, "raman_active": true, "kinetic_energy": "Sb 65%, In 23%"}, {"frequency_cm-1": 83, "symmetry": "A′ (⊥ b)", "relative_intensity": 0, "raman_active": true, "kinetic_energy": "Sb 69%, In 18%"}, {"frequency_cm-1": 90, "symmetry": "A′ (⊥ b)", "relative_intensity": 0, "raman_active": true, "kinetic_energy": "Sb 75%"}, {"frequency_cm-1": 92, "symmetry": "A″ (∥ b)", "relative_intensity": 0, "raman_active": true, "kinetic_energy": "Sb 76%"}, {"frequency_cm-1": 132, "symmetry": "A′ (⊥ b)", "relative_intensity": 0, "raman_active": true, "kinetic_energy": "Sb 96%"}, {"frequency_cm-1": 134, "symmetry": "A″ (∥ b)", "relative_intensity": 0, "raman_active": true, "kinetic_energy": "Sb 99%"}, {"frequency_cm-1": 140, "symmetry": "A″ (∥ b)", "relative_intensity": 0, "raman_active": true, "kinetic_energy": "Sb 97%"}, {"frequency_cm-1": 141, "symmetry": "A′ (⊥ b)", "relative_intensity": 0, "raman_active": true, "kinetic_energy": "Sb 96%"}, {"frequency_cm-1": 147, "symmetry": "A″ (∥ b)", "relative_intensity": 0, "raman_active": true, "kinetic_energy": "Sb 89%"}, {"frequency_cm-1": 169, "symmetry": "A′ (⊥ b)", "relative_intensity": 8, "raman_active": true, "kinetic_energy": "In 55%, Sb 42%", "motion": "stretches In–Sb"}, {"frequency_cm-1": 170, "symmetry": "A″ (∥ b)", "relative_intensity": 8, "raman_active": true, "kinetic_energy": "In 52%, Sb 45%", "motion": "stretches In–Sb"}, {"frequency_cm-1": 173, "symmetry": "A′ (⊥ b)", "relative_intensity": 10, "raman_active": true, "kinetic_energy": "Sb 50%, In 49%", "motion": "stretches In–Sb"}, {"frequency_cm-1": 173, "symmetry": "A″ (∥ b)", "relative_intensity": 0, "raman_active": true, "kinetic_energy": "In 50%, Sb 48%", "motion": "stretches In–Sb"}, {"frequency_cm-1": 176, "symmetry": "A″ (∥ b)", "relative_intensity": 7, "raman_active": true, "kinetic_energy": "Sb 51%, In 49%", "motion": "stretches In–Sb"}, {"frequency_cm-1": 179, "symmetry": "A′ (⊥ b)", "relative_intensity": 15, "raman_active": true, "kinetic_energy": "Sb 55%, In 45%", "motion": "stretches In–Sb"}, {"frequency_cm-1": 290, "symmetry": "A″ (∥ b)", "relative_intensity": 1, "raman_active": true, "kinetic_energy": "Al 86%", "motion": "stretches Al–Sb"}, {"frequency_cm-1": 293, "symmetry": "A′ (⊥ b)", "relative_intensity": 3, "raman_active": true, "kinetic_energy": "Al 84%, Sb 16%", "motion": "stretches Al–Sb"}, {"frequency_cm-1": 294, "symmetry": "A″ (∥ b)", "relative_intensity": 0, "raman_active": true, "kinetic_energy": "Al 89%", "motion": "stretches Al–Sb"}, {"frequency_cm-1": 294, "symmetry": "A′ (⊥ b)", "relative_intensity": 2, "raman_active": true, "kinetic_energy": "Al 89%", "motion": "stretches Al–Sb"}, {"frequency_cm-1": 298, "symmetry": "A″ (∥ b)", "relative_intensity": 0, "raman_active": true, "kinetic_energy": "Al 89%", "motion": "stretches Al–Sb"}, {"frequency_cm-1": 305, "symmetry": "A′ (⊥ b)", "relative_intensity": 13, "raman_active": true, "kinetic_energy": "Al 88%", "motion": "stretches Al–Sb"}, {"frequency_cm-1": 307, "symmetry": "A″ (∥ b)", "relative_intensity": 5, "raman_active": true, "kinetic_energy": "Al 88%", "motion": "stretches Al–Sb"}, {"frequency_cm-1": 309, "symmetry": "A′ (⊥ b)", "relative_intensity": 7, "raman_active": true, "kinetic_energy": "Al 89%", "motion": "stretches Al–Sb"}, {"frequency_cm-1": 309, "symmetry": "A′ (⊥ b)", "relative_intensity": 96, "raman_active": true, "kinetic_energy": "Al 85%, Sb 15%", "motion": "stretches Al–Sb"}, {"frequency_cm-1": 311, "symmetry": "A″ (∥ b)", "relative_intensity": 100, "raman_active": true, "kinetic_energy": "Al 84%, Sb 16%", "motion": "stretches Al–Sb"}, {"frequency_cm-1": 313, "symmetry": "A′ (⊥ b)", "relative_intensity": 94, "raman_active": true, "kinetic_energy": "Al 82%, Sb 18%", "motion": "stretches Al–Sb"}, {"frequency_cm-1": 320, "symmetry": "A″ (∥ b)", "relative_intensity": 0, "raman_active": true, "kinetic_energy": "Al 94%", "motion": "stretches Al–Sb"}]}, "structure": {"cell": {"a": 7.675, "b": 13.308, "c": 7.675, "beta": 109.31}, "sites": [["In", "4a", 0, 0.0856, 0], ["Al", "4a", 0.0003, 0.253, 0.5006], ["Al", "4a", 0.0006, 0.4171, 1.0001], ["Sb", "4a", 0.1111, 0.4177, 0.3686], ["Sb", "4a", 0.1311, 0.2583, 0.8701], ["Sb", "4a", 0.1344, 0.0909, 0.3869]], "relaxed_in": "r²SCAN+rVV10", "starting_structure": "a calculated one from the Alexandria database"}, "ground_state": {"method": "r²SCAN+rVV10", "program": "dft", "energy_above_hull_meV_per_atom": 1, "magnetic_order": "none"}, "notes_on_the_results": {"notes": ["The second strongest line, at 309 cm⁻¹, is 96% as strong as the strongest, so a small error could make them change places.", "The Born charges, as means over directions and each element's atoms, are 2.20 for In, 1.85 for Al and −1.97 for Sb."]}, "run_times": {"this_property": ["r²SCAN+rVV10 finite-difference Γ-point phonons with their ground state (12 atoms, 4×4×4 k-mesh): 2.7 min on 16 vCPUs (AMD EPYC).", "r²SCAN DFPT permittivity and Born charges with their ground state (12 atoms, 4×4×4 k-mesh, 6×6×6 k-mesh for the density and further k-points of its own for the field's response): 3.2 min on 16 vCPUs (AMD EPYC).", "Together these used 94 vCPU-minutes."]}}